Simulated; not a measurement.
{"formula": "Ag2HfTe3", "space_group": "P2_1/m", "property": "refractive index and optical absorption", "method": {"name": "r²SCAN+rVV10 by independent particles, moved to HSE06's gap, without excitons, local fields, phonons or spin–orbit coupling", "program": "dft", "known_error": "In our tests on 54 crystals with direct gaps over 1.2 eV, it missed the refractive index measured below the gap by 3% on average, while Abbe numbers were about a quarter too high, and absorption near the edge was often only half the measured."}, "notes": ["Local fields would lower the index and the absorption most for light polarised perpendicular to its layers. In our tests on four layered semiconductors, that index less the one within the layers was 0.2 to 0.6 too high, so a large birefringence may be half the real one, and a small one many times too small or of the wrong sign. If p, d or f levels of Te form a band edge, spin–orbit coupling mixes them, which can brighten a weak or forbidden transition, though not one that parity forbids, and can shrink the spread between polarisations.", "The onsets share the error of HSE06's gap. In our tests on nine compounds of Cu with an early transition metal, HSE06 was usually too wide, by 0.3 eV on average, and in two such oxides of Ag it was within 0.25.", "Coordinates of k are in the reciprocal axes of the conventional cell.", "The remaining notes are on the crystal's structure and ground state.", "r²SCAN+rVV10 puts Cu's and Ag's filled d levels too high, so such a compound's gap is typically 0.6 to 1.1 eV too narrow, and can close."], "caution": "The crystal's structure or ground state is in some doubt; see the notes after the results.", "structure": {"cell": {"a": 7.805, "b": 4.068, "c": 10.898, "beta": 99.81}, "sites": [["Ag", "2e", 0.0631, 0.25, 0.4263], ["Ag", "2e", 0.5958, 0.25, 0.0776], ["Hf", "2e", 0.2349, 0.25, 0.7121], ["Te", "2e", 0.5786, 0.25, 0.8136], ["Te", "2e", 0.7003, 0.25, 0.4719], ["Te", "2e", 0.9502, 0.25, 0.169]], "relaxed_in": "r²SCAN+rVV10", "starting_structure": "a calculated one from the Alexandria database"}, "values": {"refractive_index_at_long_wavelengths": 3.35, "electronic_permittivity": 11.3, "refractive_index_at_589_nm": 3.88, "refractive_index_at_589_nm_by_polarisation": {"along b": 3.55, "at 22° from c": 3.56, "at 32° from a": 4.52}, "birefringence_at_long_wavelengths": 0.591, "birefringence_at_589_nm": 0.968, "abbe_number": null, "onset_of_direct_absorption_at_1_per_μm_eV": 0.81, "onset_above_band_gap_eV": 0.11, "onset_of_direct_absorption_at_10_per_μm_eV": 1.88, "direct_absorption_at_589_nm_per_μm": 13, "efficiency_of_an_ideal_solar_cell_0.5_μm_thick_by_direct_absorption_percent": 19.6}, "ground_state": {"method": "r²SCAN+rVV10", "program": "dft", "energy_above_hull_meV_per_atom": 60, "magnetic_order": "none"}, "notes_on_the_results": {"notes": ["Every transition is moved up by 0.32 eV, which makes the least direct gap 0.71 eV, as in HSE06. That is also its band gap.", "The transition across r²SCAN+rVV10's least direct gap, at a point near k = (0.37, 0, −0.41), is forbidden or nearly so: its Kane energy 2|p|²/m is under 0.01 eV. The first transition at that point whose mean Kane energy is 1 eV or more lies 0.76 eV higher.", "Some polarisation reaches 1 per μm at 0.77 eV, and at 1.59 eV all of them do, a spread of 0.82 eV. The first polarisation lies along b and the last at 30° from a, 90° apart. In between, the strongest absorption falls back to 0.86 per μm, at 1.14 eV.", "Up to 8 eV, the mean ε₂, smoothed by 0.1 eV, has peaks of 1.4 at 0.9 eV, 3.7 at 1.5 eV and 13 at 2.8 eV.", "Light of 589 nm lies above the direct gap, so the index there is the real part of a complex one, which we haven't tested and which can change fast with the wavelength. The mean index doesn't rise from 656 nm to 486, where it is 3.97 and 3.95, so it has no Abbe number.", "The mean indices, the absorption, its onsets and the efficiency are from n and k averaged over the three principal polarisations, whose permittivities are the eigenvalues of the complex tensor. The electronic permittivity is the mean of those eigenvalues in the static limit, and so needn't be the mean index squared. At 589 nm the three polarisations have indices of 3.55, 3.56 and 4.52, and coefficients 4πk/λ of 23, 11 and 6.5 per μm. The onsets that are given for single polarisations are for linear ones, which needn't be these. Where the polarisations differ much, a real film or powder can be far from their mean, depending on its grains' size and orientation.", "Sunlight (AM1.5G) offers 60.3 mA/cm² above the band gap of 0.71 eV, of which a film 500 nm thick on a mirror, with no reflection at its front, absorbs 49.9. With only the radiative loss of a perfect absorber with that gap, a film's efficiency would be 19.6%.", "The remaining notes are on the crystal's structure and ground state.", "Another structure of this formula, one built by analogy with a form of Cu₂HfTe₃, in space group C2/m, lies 37 meV per atom below the crystal."]}, "run_times": {"this_property": ["HSE06 single point with band energies (12 atoms, 48 k-points, bands at 5 k-points): 37 s on 16 vCPUs (AMD EPYC).", "HSE06 single point (12 atoms, 48 k-points): 36 s on 16 vCPUs (AMD EPYC).", "r²SCAN+rVV10 single point with independent-particle optics (12 atoms, 100 k-points, 50-point k-mesh for the optics, 183 bands, k·p interpolation between the k-points): 35 s on 16 vCPUs (AMD EPYC).", "r²SCAN+rVV10 single point with independent-particle optics (12 atoms, 100 k-points, 1 k-point for the optics, 26 empty bands): 23 s on 16 vCPUs (AMD EPYC).", "Together these used 35 vCPU-minutes."]}}